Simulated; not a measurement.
{"formula": "CaMg3Au2", "space_group": "Pmc2_1", "property": "electric field gradients and quadrupole couplings", "method": {"name": "r²SCAN", "program": "dft", "known_error": "These runs use's own PAW data, which differ from the ground state's."}, "notes": ["The gradients are for atoms at rest. Vzz is the tensor's principal value of largest size. A coupling is the size of eQVzz/h, for the isotope's tabulated quadrupole moment Q (Stone, IAEA, INDC(NDS)-0833, 2021). A site's number counts its element's sites in the structure's order.", "Spin–orbit coupling is left out, which can move the gradients at and beside Au. In our tests it moved some heavy elements' by next to nothing, and Bi's in Bi₂Se₃ by over half."], "caution": "Some of these results are doubtful; see the notes after them.", "values": {"sites": {"Ca": {"Vzz_1e21_V_per_m2": 1.0, "asymmetry": 0.17, "isotope": "43Ca", "quadrupole_coupling_size_MHz": 0.985, "highest_NQR_line_MHz": 0.21}, "Mg1": {"Vzz_1e21_V_per_m2": -0.72, "asymmetry": 0.58, "isotope": "25Mg", "quadrupole_coupling_size_MHz": 3.48, "highest_NQR_line_MHz": 0.988}, "Mg2": {"Vzz_1e21_V_per_m2": 0.73, "asymmetry": 0.53, "isotope": "25Mg", "quadrupole_coupling_size_MHz": 3.52, "highest_NQR_line_MHz": 1.01}, "Mg3": {"Vzz_1e21_V_per_m2": 0.33, "asymmetry": 0.28, "isotope": "25Mg", "quadrupole_coupling_size_MHz": 1.6, "highest_NQR_line_MHz": 0.474}, "Au1": {"Vzz_1e21_V_per_m2": -6.34, "asymmetry": 0.97, "Vzz_axis": "at 17° to its shortest bond (to Mg)", "isotope": "197Au", "quadrupole_coupling_size_MHz": 83.9, "highest_NQR_line_MHz": 48.0}, "Au2": {"Vzz_1e21_V_per_m2": -12.5, "asymmetry": 0.21, "Vzz_axis": "along b", "isotope": "197Au", "quadrupole_coupling_size_MHz": 165, "highest_NQR_line_MHz": 83.3}}}, "structure": {"cell": {"a": 4.223, "b": 8.509, "c": 7.217}, "sites": [["Ca", "2a", 0, 0.0841, 0], ["Mg", "2a", 0, 0.3206, 0.3899], ["Mg", "2b", 0.5, 0.1974, 0.6721], ["Mg", "2b", 0.5, 0.4239, 0.0625], ["Au", "2a", 0, 0.3834, 0.7651], ["Au", "2b", 0.5, 0.1273, 0.2951]], "relaxed_in": "r²SCAN", "starting_structure": "a calculated one from the Alexandria database"}, "ground_state": {"method": "r²SCAN", "program": "dft", "energy_above_hull_meV_per_atom": 16, "magnetic_order": "none"}, "notes_on_the_results": {"notes": ["At Au1, a coarser mesh of k-points changes the gradient by 7%.", "By Löwdin's projections in the DFT code, Au1's d orbitals hold 9.82 electrons, and dxy + dx²−y² − (dxz + dyz)/2 − dz² is 0.00, with z along the axis of Vzz; Au2's d orbitals hold 9.77 electrons, and dxy + dx²−y² − (dxz + dyz)/2 − dz² is −0.01, with z along the axis of Vzz. These counts move charge from anions to cations, so they compare only between sites with like neighbours, and to about 0.03 electron. A positive imbalance makes Vzz more positive, but uneven p orbitals, which aren't counted, often outweigh it.", "The gradient at Au1 and Au2 is less sure than the known error says. Those of linear gold(I) were 11 to 38% too small, and those of square-planar gold(III) up to 1.9 mm/s off, most of all where the measured one is near zero.", "At Ca, Mg1, Mg2 and Mg3, a coarser mesh of k-points may change the gradient by up to a quarter, or by 0.04 × 10²¹ V/m² where it is small.", "Where the asymmetry is near 1, Vzz's sign and axis say little."]}, "run_times": {"this_property": ["r²SCAN single point with electric field gradients (12 atoms, 720 k-points): 2.6 min on 4 vCPUs (Intel Xeon).", "r²SCAN single point with electric field gradients on a coarser k-mesh as a check (12 atoms, 360 k-points): 67 s on 4 vCPUs (Intel Xeon).", "r²SCAN single point (12 atoms, 320 k-points): 64 s on 4 vCPUs (AMD EPYC).", "Together these used 19 vCPU-minutes."]}}